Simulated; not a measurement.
{"formula": "ZnMo6Te6", "space_group": "C2", "property": "band gap", "method": {"name": "HSE06, without phonons or spin–orbit coupling, but for the values that name the coupling", "program": "dft", "known_error": "In our tests HSE06 closed several narrow gaps, of up to 0.3 eV, and an optical one of 0.75 eV. A zero can also be false where the real crystal has a lower symmetry."}, "notes": ["The calculation keeps the crystal's symmetry, so it could miss a gap that needs orbitals or charges to order, or atoms to pair."], "caution": "The crystal's structure or ground state is in some doubt; see the notes after the results.", "values": {"band_gap_eV": 0.0, "band_gap_with_spin_orbit_eV": 0.0}, "structure": {"cell": {"a": 17.766, "b": 4.564, "c": 9.639, "beta": 122.49}, "sites": [["Zn", "2a", 0, 0, 0], ["Mo", "4c", 0.1485, 0.7695, 0.91], ["Mo", "4c", 0.1945, 0.2694, 0.8141], ["Mo", "4c", 0.2039, 0.2698, 0.0957], ["Te", "4c", 0.0295, 0.2808, 0.7912], ["Te", "4c", 0.1318, 0.7698, 0.6042], ["Te", "4c", 0.1566, 0.759, 0.2195]], "relaxed_in": "r²SCAN+rVV10", "starting_structure": "a guess, made by putting other elements into another crystal's structure, and relaxing or resizing it with learned potentials"}, "ground_state": {"method": "r²SCAN+rVV10", "program": "dft", "energy_above_hull_meV_per_atom": 9, "band_gap_eV": 0.0, "band_gap_with_spin_orbit_eV": 0.0, "magnetic_order": "none"}, "notes_on_the_results": {"notes": ["The bands touch, cross or nearly do, so any gap is under 0.05 eV.", "The band edges aren't followed once the gap has closed, so how far the bands overlap or have crossed is unknown.", "When HSE06 is made self-consistent with spin–orbit coupling, any gap is still under 0.05 eV.", "The remaining notes are on the crystal's structure and ground state.", "The ground state's bands, in r²SCAN+rVV10, touch or overlap only slightly, and that functional can close a real gap."]}, "run_times": {"this_property": ["HSE06 single point with band energies (13 atoms, 54 k-points, bands at 6 k-points): 60 s on 16 vCPUs (AMD EPYC).", "HSE06 single point (13 atoms, 54 k-points): 42 s on 16 vCPUs (AMD EPYC).", "HSE06+SOC single point with band energies (13 atoms, 54 k-points, bands at 3 k-points): 11 min on 16 vCPUs (AMD EPYC).", "Together these used 3.4 vCPU-hours."]}}